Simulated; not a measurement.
{"formula": "Li2O2", "space_group": "Cmce", "property": "spin–orbit splittings at the band edges", "method": {"name": "r²SCAN with spin–orbit coupling", "program": "dft", "known_error": "In our tests on 11 semiconductors with no atom heavier than tellurium, r²SCAN's split-off energies were typically 5% under the measured ones (in Carrier and Wei, arXiv:cond-mat/0403409), while its gaps are usually too narrow, and its spin splittings have had only one test against measurement (Sakano et al., arXiv:1205.3005)."}, "notes": ["The bands, and so the gap, were made self-consistent with spin–orbit coupling, with no atom moved.", "The crystal has an inversion, which with time reversal keeps every level twofold, so no band's spins are split.", "Coordinates of k are in the reciprocal axes of the conventional cell.", "The remaining notes are on the crystal's structure and ground state.", "The gap in r²SCAN is typically 20 to 30% too narrow, by our tests."], "caution": "The crystal's structure or ground state is in some doubt; see the notes after the results.", "structure": {"cell": {"a": 5.282, "b": 5.191, "c": 4.985}, "sites": [["Li", "8e", 0.25, 0.15, 0.25], ["O", "8f", 0, 0.0969, 0.6118]], "relaxed_in": "r²SCAN", "starting_structure": "a guess, made by putting other elements into another crystal's structure, and relaxing or resizing it with learned potentials"}, "values": {"r²SCAN_gap_without_the_coupling_eV": 3.71, "r²SCAN_gap_with_the_coupling_eV": 3.7, "valence_top_at": "zone-boundary point k = (1, 0, 0)", "conduction_bottom_at": "near k = (0, 0, 0.46)", "valence_spin_splitting_meV": 0, "valence_spin_splitting_coefficient_α_eV_Å": 0, "conduction_spin_splitting_meV": 0, "conduction_spin_splitting_coefficient_α_eV_Å": 0}, "measured": ["Measured on Li2O2 (P63/mmc): optical gap 3.0 eV (powder, 295 K, UV/Vis diffuse reflectance)."], "ground_state": {"method": "r²SCAN", "program": "dft", "energy_above_hull_meV_per_atom": 56, "magnetic_order": "none"}, "notes_on_the_results": {"notes": ["Without the coupling, neither edge is a threefold level that lies clear of the other bands, so no split-off energy is given.", "The remaining notes are on the crystal's structure and ground state.", "The crystal lies 56 meV per atom above another structure of this formula, one from the Materials Project in space group P6_3/mmc."]}, "run_times": {"this_property": ["r²SCAN+SOC single point with band energies (8 atoms, 144 k-points, with a search for the band edges over many further k-points): 5 s on 16 vCPUs (AMD EPYC)."]}}